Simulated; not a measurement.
{"formula": "ScMgPdPt", "space_group": "F-43m", "property": "orbital make-up of the electronic states", "method": {"name": "r²SCAN, with Löwdin's projections of the states", "program": "our DFT code", "known_error": "In our tests on 61 crystals, our DFT code and VASP agreed within 0.05 eV on a centre and 1 point on a share nine times in ten, but another choice of orbitals often changes a share by 10 to 60% of itself, and typically moves a centre by 0.1 eV, or by 0.3 for an early metal's d and 0.7 for a metal's p."}, "notes": ["Our DFT code projects the states on free atoms' orbitals, made orthogonal by Löwdin's method, and our own script averages over energy, so counts and shares are approximate.", "A shell's centre is the mean energy of the middle 80% of its filled states, over all its element's atoms, and its marks are the means around their 10% and 90% points. Its count includes its share of the bonds, so a formally empty shell has one too.", "Energies are from the Fermi level, and states are counted down to −12 eV, or −17 for Sc 3d. A shell may have gaps between its marks, so its centre is a mean and needn't be a level. Weight in a distant band can pull a mark far out, and the centre too.", "Densities of states are of both spins, and are converged to about 5%, except beside narrow peaks and in dips. Those at the Fermi level are averaged over about 0.1 eV, so beside a steep edge they take in its tail.", "The d shell of Sc is wide enough to take in part of the neighbours' states, so its weight in the filled states and at the Fermi level can be too high.", "These states are calculated without spin–orbit coupling, which would split Pt 5d."], "caution": "Some of these results are doubtful; see the notes after them.", "values": {"filled_shells": {"Sc 3d": {"electrons_per_atom": 1.8, "centre_eV": -2.89, "lower_mark_eV": -5.0, "upper_mark_eV": -0.3}, "Pd 4d": {"electrons_per_atom": 9.4, "centre_eV": -3.44, "lower_mark_eV": -4.7, "upper_mark_eV": -2.2}, "Pt 5d": {"electrons_per_atom": 9.2, "centre_eV": -3.67, "lower_mark_eV": -4.8, "upper_mark_eV": -2.4}}, "states_at_the_fermi_level_per_eV_per_atom": 0.56, "mean_states_per_eV_per_atom_in_ranges_from_the_fermi_level": {"−1.5 to 0 eV": 0.34, "−0.3 to 0 eV": 0.46, "0 to 0.3 eV": 0.55, "0 to 1.5 eV": 0.53}, "shares_at_the_fermi_level_percent": {"Sc 3d": 36, "Pt 5d": 11, "Pd 4d": 8, "the rest": 45}, "states_at_the_fermi_level_per_eV_per_atom_of_its_element": {"Sc 3d": 0.8, "Pd 4d": 0.17, "Pt 5d": 0.24}}, "structure": {"cell": {"a": 6.441}, "sites": [["Sc", "4a", 0, 0, 0], ["Mg", "4b", 0.5, 0.5, 0.5], ["Pd", "4c", 0.25, 0.25, 0.25], ["Pt", "4d", 0.75, 0.75, 0.75]], "relaxed_in": "r²SCAN", "starting_structure": "a calculated one from the Open Quantum Materials Database"}, "ground_state": {"method": "r²SCAN", "program": "our DFT code", "energy_above_hull_meV_per_atom": 8, "magnetic_order": "none"}, "notes_on_the_results": {"notes": ["Within 1.5 eV of the Fermi level the density of states, per eV and atom and averaged over about 0.1 eV, is highest (0.67) at +1.25 eV. Within 1.5 eV of the Fermi level it is lowest (0.27) at −0.80 eV.", "The rest of the states lies in shells that aren't named, such as most elements' outer s, or in no orbital, as between the atoms. At the Fermi level it is so large that the named shells are a poor description. Most metals' empty p shells aren't projected on, so their neighbours' counts and shares take in part of that weight."]}, "run_times": {"this_property": ["Our DFT code, r²SCAN single point with density of states (4 atoms, 10×10×10 k-mesh, 18×18×18 k-mesh for the density of states): 18 s on 4 vCPUs (AMD EPYC)."]}}